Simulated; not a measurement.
{"series": "The Pb–Pt system: Hall coefficients", "what_changes": "the structure, and the share of Pt where the formulas differ", "about": "These values are gathered from the members' own records, and the series may have further members that aren't given here. A pair of members is compared in the methods that have both. The methods disagree on it if two put it in opposite orders, each by more than any stated margin, and it's otherwise too close to tell if one is within that margin. Signs are counted likewise. A percentage is null where the mean size is within the margin. Agreement between methods doesn't show that they're right.", "quantities": [{"quantity": "the mean weak-field Hall coefficient at 295 K, for equal mean free paths, in 1e-10 m³/C", "methods_and_checks": ["Plane-wave PAW DFT, on perfect crystals at zero pressure, some of which may really be disordered, or stable only at another pressure or temperature. The main method is r²SCAN. Every method takes the main one's 0 K lattice. The transport is semiclassical, and the scattering isn't calculated: all states are assumed to have equal paths. The mean is a third of the Hall tensor's trace, and is negative for electrons. Our Hall coefficients missed their lab check, which was fixed beforehand for equal paths. In 15 nonmagnetic compounds at room temperature, two of them silicides and none an aluminide, the main method's differed from the measured ones by a median 59%, with one sign wrong, and 5 of 14 elements' signs were wrong too. For equal times the compounds' differed by 57%, with no sign wrong. With the phonons' own scattering they differed by 39%, with no sign wrong, in the 14 that gave a value. Most of the measurements are of films or were read off figures, and three doubtful ones were left out. Other studies of three of our worst misses, which we looked for only afterwards, differ from those used by up to tenfold and lie nearer to ours, so these figures may overstate our errors up to twofold."], "members": [{"member": "PtPb4 (P4/nbm)", "note": "In HSE06 the program warned of a possible lower state, with a gap or unpaired spins, though true metals can get that warning too. None was searched for. The mean Hall coefficient's sign depends on the scattering: r²SCAN's for equal paths is the opposite of that for equal times, and so may be wrong.", "r²SCAN": -2.99, "PBEsol": -3.2, "LAK": -3.21, "HSE06": -3.15, "r²SCAN with spin–orbit coupling": -4.34}, {"member": "PtPb2 (I4/mcm)", "note": "In HSE06 the program warned of a possible lower state, with a gap or unpaired spins, though true metals can get that warning too. None was searched for. The mean Hall coefficient's sign depends on the scattering: r²SCAN's for equal paths is the opposite of that for equal times, and so may be wrong. In r²SCAN its bands' parts of the mean Hall coefficient for equal paths nearly cancel, so unequal scattering could change even its sign.", "r²SCAN": 0.194, "PBEsol": 0.574, "LAK": 0.401, "HSE06": -0.286, "r²SCAN with spin–orbit coupling": 1.59}, {"member": "PtPb (P6_3/mmc)", "note": "The mean Hall coefficient's sign depends on the scattering: r²SCAN's for equal paths is the opposite of that for equal times, and so may be wrong.", "r²SCAN": -0.566, "PBEsol": -0.257, "LAK": -0.565, "HSE06": -0.193, "r²SCAN with spin–orbit coupling": -0.528}], "agreement": {"margin": 0.05, "all methods": {"on_each_member's_sign": {"agree": 2, "disagree": 1}, "on_each_pair's_order": {"agree": 2, "disagree": 1}}, "PBEsol against r²SCAN": {"on_each_member's_sign": {"agree": 3, "disagree": 0}, "on_each_pair's_order": {"agree": 3, "disagree": 0}, "mean_difference": 0.16, "mean_absolute_difference_as_percent_of_the_mean_size": 24.0, "mean_absolute_difference_in_changes_between_members_as_percent_of_their_mean_size": 18.5}, "LAK against r²SCAN": {"on_each_member's_sign": {"agree": 3, "disagree": 0}, "on_each_pair's_order": {"agree": 3, "disagree": 0}, "mean_difference": -0.004, "mean_absolute_difference_as_percent_of_the_mean_size": 11.4, "mean_absolute_difference_in_changes_between_members_as_percent_of_their_mean_size": 13.4}, "HSE06 against r²SCAN": {"on_each_member's_sign": {"agree": 2, "disagree": 1}, "on_each_pair's_order": {"agree": 2, "disagree": 1}, "mean_difference": -0.089, "mean_absolute_difference_as_percent_of_the_mean_size": 27.0, "mean_absolute_difference_in_changes_between_members_as_percent_of_their_mean_size": 26.8}, "r²SCAN with spin–orbit coupling against r²SCAN": {"on_each_member's_sign": {"agree": 3, "disagree": 0}, "on_each_pair's_order": {"agree": 3, "disagree": 0}, "mean_difference": 0.028, "mean_absolute_difference_as_percent_of_the_mean_size": 74.2, "mean_absolute_difference_in_changes_between_members_as_percent_of_their_mean_size": 86.2}}}, {"quantity": "the mean weak-field Hall coefficient at 295 K, for equal relaxation times, in 1e-10 m³/C", "methods_and_checks": ["Plane-wave PAW DFT, on perfect crystals at zero pressure, some of which may really be disordered, or stable only at another pressure or temperature. The main method is r²SCAN. Every method takes the main one's 0 K lattice. The transport is semiclassical, and the scattering isn't calculated: all states are assumed to have equal times. The mean is a third of the Hall tensor's trace, and is negative for electrons. Our Hall coefficients missed their lab check, which was fixed beforehand for equal paths. In 15 nonmagnetic compounds at room temperature, two of them silicides and none an aluminide, the main method's differed from the measured ones by a median 59%, with one sign wrong, and 5 of 14 elements' signs were wrong too. For equal times the compounds' differed by 57%, with no sign wrong. With the phonons' own scattering they differed by 39%, with no sign wrong, in the 14 that gave a value. Most of the measurements are of films or were read off figures, and three doubtful ones were left out. Other studies of three of our worst misses, which we looked for only afterwards, differ from those used by up to tenfold and lie nearer to ours, so these figures may overstate our errors up to twofold."], "members": [{"member": "PtPb4 (P4/nbm)", "note": "In HSE06 the program warned of a possible lower state, with a gap or unpaired spins, though true metals can get that warning too. None was searched for. The mean Hall coefficient's sign depends on the scattering: r²SCAN's for equal paths is the opposite of that for equal times, and so may be wrong.", "r²SCAN": 0.148, "PBEsol": -0.016, "LAK": -0.079, "HSE06": -0.219, "r²SCAN with spin–orbit coupling": -0.114}, {"member": "PtPb2 (I4/mcm)", "note": "In HSE06 the program warned of a possible lower state, with a gap or unpaired spins, though true metals can get that warning too. None was searched for. The mean Hall coefficient's sign depends on the scattering: r²SCAN's for equal paths is the opposite of that for equal times, and so may be wrong. In r²SCAN its bands' parts of the mean Hall coefficient for equal paths nearly cancel, so unequal scattering could change even its sign.", "r²SCAN": -0.413, "PBEsol": -0.293, "LAK": -0.434, "HSE06": -0.436, "r²SCAN with spin–orbit coupling": 1.37}, {"member": "PtPb (P6_3/mmc)", "note": "The mean Hall coefficient's sign depends on the scattering: r²SCAN's for equal paths is the opposite of that for equal times, and so may be wrong.", "r²SCAN": 0.093, "PBEsol": 0.139, "LAK": -0.021, "HSE06": 0.027, "r²SCAN with spin–orbit coupling": -0.003}], "agreement": {"margin": 0.05, "all methods": {"on_each_member's_sign": {"agree": 0, "disagree": 2, "too_close_to_tell": 1}, "on_each_pair's_order": {"agree": 0, "disagree": 3}}, "PBEsol against r²SCAN": {"on_each_member's_sign": {"agree": 2, "disagree": 0, "too_close_to_tell": 1}, "on_each_pair's_order": {"agree": 2, "disagree": 1}, "mean_difference": 0.000667, "mean_absolute_difference_as_percent_of_the_mean_size": 50.5, "mean_absolute_difference_in_changes_between_members_as_percent_of_their_mean_size": 50.6}, "LAK against r²SCAN": {"on_each_member's_sign": {"agree": 1, "disagree": 1, "too_close_to_tell": 1}, "on_each_pair's_order": {"agree": 2, "disagree": 1}, "mean_difference": -0.121, "mean_absolute_difference_as_percent_of_the_mean_size": 55.4, "mean_absolute_difference_in_changes_between_members_as_percent_of_their_mean_size": 36.7}, "HSE06 against r²SCAN": {"on_each_member's_sign": {"agree": 1, "disagree": 1, "too_close_to_tell": 1}, "on_each_pair's_order": {"agree": 2, "disagree": 1}, "mean_difference": -0.152, "mean_absolute_difference_as_percent_of_the_mean_size": 69.7, "mean_absolute_difference_in_changes_between_members_as_percent_of_their_mean_size": 61.3}, "r²SCAN with spin–orbit coupling against r²SCAN": {"on_each_member's_sign": {"agree": 0, "disagree": 2, "too_close_to_tell": 1}, "on_each_pair's_order": {"agree": 0, "disagree": 3}, "mean_difference": 0.475, "mean_absolute_difference_as_percent_of_the_mean_size": 327.4, "mean_absolute_difference_in_changes_between_members_as_percent_of_their_mean_size": 364.5}}}, {"quantity": "the transverse magnetoresistance at 295 K, in 10 T and for a path of 10 nm, in %", "methods_and_checks": ["Plane-wave PAW DFT, on perfect crystals at zero pressure, some of which may really be disordered, or stable only at another pressure or temperature. The main method is r²SCAN. Every method takes the main one's 0 K lattice. The transport is semiclassical, and the scattering isn't calculated: all states are assumed to have equal paths. It's a mean over three axes at right angles, and has no lab check."], "members": [{"member": "PtPb4 (P4/nbm)", "note": "In HSE06 the program warned of a possible lower state, with a gap or unpaired spins, though true metals can get that warning too. None was searched for.", "r²SCAN": 5.5, "PBEsol": 5.6, "LAK": 5.2, "HSE06": 5.6, "r²SCAN with spin–orbit coupling": 3.3}, {"member": "PtPb2 (I4/mcm)", "note": "In HSE06 the program warned of a possible lower state, with a gap or unpaired spins, though true metals can get that warning too. None was searched for.", "r²SCAN": 3.0, "PBEsol": 3.0, "LAK": 3.0, "HSE06": 2.9, "r²SCAN with spin–orbit coupling": 2.1}, {"member": "PtPb (P6_3/mmc)", "r²SCAN": 0.82, "PBEsol": 0.86, "LAK": 0.82, "HSE06": 0.64, "r²SCAN with spin–orbit coupling": 0.94}], "agreement": {"margin": 0.01, "all methods": {"on_each_member's_sign": {"agree": 3, "disagree": 0}, "on_each_pair's_order": {"agree": 3, "disagree": 0}}, "PBEsol against r²SCAN": {"on_each_member's_sign": {"agree": 3, "disagree": 0}, "on_each_pair's_order": {"agree": 3, "disagree": 0}, "mean_difference": 0.0467, "mean_absolute_difference_as_percent_of_the_mean_size": 1.5, "mean_absolute_difference_in_changes_between_members_as_percent_of_their_mean_size": 2.1}, "LAK against r²SCAN": {"on_each_member's_sign": {"agree": 3, "disagree": 0}, "on_each_pair's_order": {"agree": 3, "disagree": 0}, "mean_difference": -0.1, "mean_absolute_difference_as_percent_of_the_mean_size": 3.2, "mean_absolute_difference_in_changes_between_members_as_percent_of_their_mean_size": 6.4}, "HSE06 against r²SCAN": {"on_each_member's_sign": {"agree": 3, "disagree": 0}, "on_each_pair's_order": {"agree": 3, "disagree": 0}, "mean_difference": -0.06, "mean_absolute_difference_as_percent_of_the_mean_size": 4.1, "mean_absolute_difference_in_changes_between_members_as_percent_of_their_mean_size": 6.0}, "r²SCAN with spin–orbit coupling against r²SCAN": {"on_each_member's_sign": {"agree": 3, "disagree": 0}, "on_each_pair's_order": {"agree": 3, "disagree": 0}, "mean_difference": -0.993, "mean_absolute_difference_as_percent_of_the_mean_size": 34.5, "mean_absolute_difference_in_changes_between_members_as_percent_of_their_mean_size": 49.6}}}]}